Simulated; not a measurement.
{"formula": "La4Zr3O12", "space_group": "P-1", "property": "surface energy and band edges", "of": {"face": "(0 1 0)", "termination": "O, with ZrO at 0.17 Å beneath it as cut"}, "method": {"name": "r²SCAN on a slab, with HSE06 for the band edges that are marked so", "program": "dft", "known_error": "In our tests on ten faces, ionisation energies were on average 0.4 eV off in HSE06 and 0.8 in r²SCAN, and up to 1.1 and 1.7 too low (MgO), and seven faces' affinities 0.3 and 0.4 eV off on average, and up to 0.9 and 1.2; the surface energy is untested."}, "notes": ["The cut breaks 9.0 La–O (2.53 to 2.55 Å) and 9.0 Zr–O (2.10 to 2.11 Å) bonds per nm², for the two new faces together.", "The slab is bare and stoichiometric. A learned potential (PET-OMat) chose its cut and starting positions, from which r²SCAN relaxed it, with its middle held. A reconstruction may have been missed.", "The remaining notes are on the crystal's structure and ground state.", "The gap in r²SCAN is typically 20 to 30% too narrow, by our tests."], "caution": "The crystal's structure or ground state is in some doubt; see the notes after the results.", "values": {"surface_energy_J_per_m2": 0.97, "ionisation_energy_eV": 6.33, "electron_affinity_eV": 1.96, "ionisation_energy_hse06_eV": 7.04, "electron_affinity_hse06_eV": 1.57, "gap_at_face_eV": 4.37, "tensile_surface_stress_averaged_over_directions_N_per_m": -0.9, "outer_atoms_move_out_from_slab_middle_A": {"O": -0.01}}, "structure": {"cell": {"a": 6.545, "b": 6.63, "c": 6.856, "alpha": 99.53, "beta": 97.07, "gamma": 100.71}, "sites": [["La", "2i", 0.2941, 0.1359, 0.6011], ["La", "2i", 0.3801, 0.701, 0.871], ["Zr", "1a", 0, 0, 0], ["Zr", "2i", 0.1546, 0.5958, 0.3372], ["O", "2i", 0.006, 0.3111, 0.1427], ["O", "2i", 0.0803, 0.8875, 0.2807], ["O", "2i", 0.1611, 0.4363, 0.5769], ["O", "2i", 0.3059, 0.0599, 0.9381], ["O", "2i", 0.3943, 0.8055, 0.5568], ["O", "2i", 0.4108, 0.5848, 0.1891]], "relaxed_in": "r²SCAN", "starting_structure": "a guess, made by putting other elements into another crystal's structure, and relaxing or resizing it with learned potentials", "slab": {"atoms": 57, "thickness_A": 19.2, "surface_cell": {"a": 6.54, "b": 6.86, "gamma": 82.9}}}, "ground_state": {"method": "r²SCAN", "program": "dft", "energy_above_hull_meV_per_atom": 41, "magnetic_order": "none"}, "notes_on_the_results": {"notes": ["Relaxing forms new Zr–O bonds of 2.12 Å in place of severed ones.", "The remaining notes are on the crystal's structure and ground state.", "Learned potentials relaxed some other structures of this formula and put them higher, and DFT didn't calculate them, so one may still be lower."]}, "run_times": {"this_property": ["The learned potential PET-OMat, first guess at the structure, which DFT may not use (19 atoms): 16 s on 4 vCPUs (AMD EPYC).", "The learned potential PET-OMat, screening and relaxations of candidate slabs, 3 runs (at most 128 atoms): from 2.2 min (1 face) to 11 min (19 faces) on 16 vCPUs (AMD EPYC), summing to 17 min.", "r²SCAN relaxation in a fixed cell, 5 runs (cell with vacuum): from 26 s (38 atoms, 9 k-points, 6 steps) to 2.3 min (171 atoms, 3 k-points, 9 steps) on 16 vCPUs (AMD EPYC), summing to 6.4 min.", "r²SCAN single point, 7 runs: from 10 s (19 atoms, 64 k-points) to 90 s (171 atoms, 4 k-points, cell with vacuum) on 16 vCPUs (AMD EPYC), summing to 5.1 min.", "r²SCAN single point, 3 runs: from 28 s (19 atoms, 48 k-points) to 29 s (38 atoms, 4 k-points, cell with vacuum) on 4 vCPUs (AMD EPYC), summing to 86 s.", "r²SCAN single point with band energies, 2 runs (cell with vacuum): 51 s (57 atoms, 12 k-points, bands at 20 k-points) and 6.9 min (171 atoms, 4 k-points, bands at 11 k-points) on 16 vCPUs (AMD EPYC).", "r²SCAN single point with band energies, 2 runs (19 atoms, bands at 1 k-point): 13 s (3×3×3 k-mesh) and 19 s (36 k-points) on 4 vCPUs (AMD EPYC).", "HSE06 single point with band energies (19 atoms, 3×3×3 k-mesh, bands at 5 k-points): 34 s on 16 vCPUs (AMD EPYC).", "HSE06 single point (114 atoms, 2 k-points, cell with vacuum): 39 min on 32 vCPUs (AMD EPYC).", "HSE06 single point (38 atoms, 4 k-points, cell with vacuum): 9.8 min on 16 vCPUs (AMD EPYC).", "Together these used 33 vCPU-hours.", "These runs were for 3 cuts of its faces together."]}}